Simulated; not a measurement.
{"defect": "interstitial O", "place": "3.5 Å inside the electrode from interface 1", "stack": "monoclinic HfO₂(010) between W(110) electrodes with 5.6 more O per nm²", "series": ["Interstitial O, in a stack of monoclinic HfO₂(010) between W(110) electrodes with 5.6 more O per nm², by its depth", "Interstitial O inside the electrode, for monoclinic HfO₂ between electrodes, by the electrode"], "model": "The clean cell has 255 atoms and an area of 107 Å², with sides of 10.6 and 10.2 Å. It repeats the electrode and the oxide with no vacuum, so it's a shorted capacitor with two interfaces, whose outer planes of metal are 21.5 Å apart. The electrode is 5 atomic planes of bcc W(110). It's strained by +1.9% and −1.6% in the plane, to fit the oxide, which has r²SCAN's lattice. The oxide has 6 O atoms beyond its formula for each interface. From interface 1 to 2, its planes of 8 cations have 14, 16, 16, 16, 16, 16, 16 and 14 O atoms before, between and after them. The learned potential PET-MAD annealed its faces from 2200 K, with springs that kept the electrode whole and the layers from mixing. r²SCAN took the lowest of 3 such stacks, tried 28 local disturbances on it (none of the last round lowered it by over 0.06 eV), and relaxed its atoms and period. It is one model, and a real interface has many structures.", "method": "Plane-wave PAW DFT, with waves that fade out about a cutoff of 510 eV and end at 561, a shifted 2×2×1 k-mesh and 0.2 eV of Gaussian smearing, extrapolated to none. The meta-GGA r²SCAN relaxed all the atoms. The screened hybrid HSE06, the meta-GGA LAK and the GGA PBEsol are single points on its structures. Each functional's last run had a search for lower electronic states, and a free spin unless a note says otherwise. A hybrid gives the oxide the widest gap of these, and is the least suited to the metal. The learned potential PET-MAD tried it in 14 voids of this region, and relaxed 23 more starts around the best. r²SCAN relaxed 5 of the resulting forms. Before r²SCAN's lowest form was chosen, another learned potential relaxed 64 distortions of the best so far, and r²SCAN relaxed 2 of the new forms that it gave. The lattice is the clean stack's. Every formation energy includes r²SCAN's step to a 4×4×1 mesh, which is +0.02 eV. The oxide's band edges are its bulk's in the same functional, lined up by the potential at its inner atoms. The cell is neutral, so any charge on the defect comes from the electrodes, whose Fermi level sets it. Every value is for this cell's 9.4 × 10¹³ defects per cm², with no correction to a lone defect. Inside the oxide that density favours smaller charges, lowers a positive defect's levels and raises a negative one's. No value has vibrations or temperature.", "known_errors": "Against 10 measured barriers for electrons, in stacks with stoichiometric interfaces, HSE06 was 1.34 eV off on average (42% of their size), mostly too low. That failed our check, as it did no better between like cases than predicting no change. Against 8 measured barriers for electrons, in stacks with oxidised interfaces, HSE06 was 0.80 eV off on average (25% of their size), mostly too low. That failed our check, as it did no better between like cases than predicting no change. A defect's shift of the barrier had the measured sign in 9 of 9 cases in HSE06, as a median over sites, though 7 of those medians were under 0.1 eV. No formation energy or size of a shift was checked. Where this model's barriers differ from a real gate's, a defect inside the oxide can take another charge there, and its energy differs by about its charge times that. In r²SCAN, doubling the cell's area (at one k-point) lowered the formation energies of charged defects inside the oxide by 0.07 to 0.21 eV in HfO₂ (four cases, averaging 3.5% of their mean size) and by 0.4 to 0.5 eV in SiO₂ (three, 23%). It moved two in amorphous Al₂O₃ by −0.1 and +0.7 eV, the second of which had rebuilt the small cell's glass, and two at an interface by up to 0.06 eV. A harder search, from other random starts, agreed within 0.02 eV in 22 of 23 sampled cases, and lowered one O vacancy in a glass by 1.4 eV (23%). Both used only PET-MAD. Further starts from another learned potential lowered 5 of 50 cases by over 0.1 eV, by a median of 0.4 eV (19%) and up to 4.8, and the method says whether this case had those. No search annealed, so a lower form can still be missed, above all in a glass.", "notes": ["In r²SCAN the bonding also changed over 5 Å from the defect (W69–O78), which is particular to this model, and the bands' shifts include that dipole."], "conventions": "A formation energy exchanges atoms with O₂ molecules. Edges and peaks count from the Fermi level, and the near atoms' places from the defect, with z rising through the oxide from interface 1 to 2. The barrier runs from the Fermi level to the oxide's conduction edge. The bands' shift fades towards a far electrode because the two are shorted. The barrier's shift follows that of the bands back to the nearer interface, and a positive one raises the electrode's effective work function.", "formation_energy_eV": {"HSE06": 0.56, "LAK": 0.65, "r²SCAN": 0.17, "PBEsol": -0.09}, "electron_barrier_of_the_clean_interface_eV": {"HSE06": 1.46, "LAK": 1.19, "r²SCAN": 1.08, "PBEsol": 0.84}, "shift_of_that_barrier_eV": {"HSE06": 0.01, "LAK": 0.01, "r²SCAN": 0.0, "PBEsol": 0.0}, "agreement_of_the_functionals": {"formation_energy": "opposite signs, with a spread of 0.74 eV, or 201% of its mean size", "shift_of_the_barrier": "within 0.02 eV of zero in all, with a spread of 0.01 eV"}, "relaxed_structure": {"r²SCAN": {"bonds_angstrom": {"O256": {"W43": 1.96, "W46": 1.96, "W31": 2.04, "W42": 2.17, "W47": 2.32}}, "new_bonds_between_host_atoms_angstrom": {"W69–O78": 2.47}, "broken_bonds_angstrom": {"W43–W46": 3.82}, "largest_move_of_a_host_atom_angstrom": {"within 5 Å": 0.34, "beyond": 0.22}, "near_atoms_angstrom": {"O256": [0.0, 0.0, 0.0], "W43": [1.22, 1.04, -1.12], "W46": [-0.53, -0.93, 1.64], "W31": [-1.74, 0.23, -1.04], "W42": [0.79, -1.79, -0.93], "W47": [-0.19, 1.89, 1.33], "W55": [2.4, -0.11, 1.31], "W37": [-1.92, -2.48, -0.98], "W16": [-0.46, -0.76, -3.26], "W32": [-1.41, 2.93, -0.97], "W49": [-2.89, 1.22, 1.29], "W73": [1.19, 0.93, 3.35], "W60": [2.0, -2.81, 1.27], "W48": [-3.15, -1.47, 1.25], "W17": [-0.16, 1.93, -3.19], "W51": [-0.7, -3.5, 1.35], "W38": [3.52, -1.1, -1.01]}}}, "other_minima_without_the_electronic_search": {"r²SCAN": [{"eV_higher": 0.09, "bonded_to": "five W"}, {"eV_higher": 0.21, "bonded_to": "five W"}, {"eV_higher": 0.32, "bonded_to": "four W"}, {"eV_higher": 0.37, "bonded_to": "six W"}, {"eV_higher": 0.43, "bonded_to": "five W"}]}, "electrons": {"HSE06": {"oxide_edges_nearest_the_defect_in_the_clean_stack_eV": {"valence": -4.23, "conduction": 1.46}, "bader_charges": {"O256": -1.36, "W43": 0.21, "W46": 0.32, "W31": 0.29, "W42": 0.2, "W47": 0.21}, "their_changes_from_the_clean_stack": {"W43": 0.23, "W46": 0.28, "W31": 0.28, "W42": 0.18, "W47": 0.15}, "spin_on_the_near_atoms_muB": 0.0, "shift_of_the_oxide's_bands_eV_by_distance_from_that_interface": {"4 Å": 0.02, "8 Å": 0.01, "11 Å": 0.0, "14 Å": 0.0, "17 Å": 0.0}}, "LAK": {"oxide_edges_nearest_the_defect_in_the_clean_stack_eV": {"valence": -3.62, "conduction": 1.19}, "bader_charges": {"O256": -1.36, "W43": 0.2, "W46": 0.33, "W31": 0.3, "W42": 0.19, "W47": 0.21}, "their_changes_from_the_clean_stack": {"W43": 0.22, "W46": 0.28, "W31": 0.28, "W42": 0.17, "W47": 0.13}, "spin_on_the_near_atoms_muB": 0.0, "shift_of_the_oxide's_bands_eV_by_distance_from_that_interface": {"4 Å": 0.02, "8 Å": 0.0, "11 Å": -0.01, "14 Å": 0.0, "17 Å": -0.01}}, "r²SCAN": {"oxide_edges_nearest_the_defect_in_the_clean_stack_eV": {"valence": -3.5, "conduction": 1.08}, "bader_charges": {"O256": -1.32, "W43": 0.21, "W46": 0.31, "W31": 0.28, "W42": 0.19, "W47": 0.2}, "their_changes_from_the_clean_stack": {"W43": 0.22, "W46": 0.27, "W31": 0.26, "W42": 0.17, "W47": 0.14}, "spin_on_the_near_atoms_muB": 0.0, "shift_of_the_oxide's_bands_eV_by_distance_from_that_interface": {"4 Å": 0.01, "8 Å": 0.0, "11 Å": -0.01, "14 Å": 0.0, "17 Å": 0.0}}, "PBEsol": {"oxide_edges_nearest_the_defect_in_the_clean_stack_eV": {"valence": -3.14, "conduction": 0.84}, "bader_charges": {"O256": -1.28, "W43": 0.22, "W46": 0.29, "W31": 0.28, "W42": 0.2, "W47": 0.19}, "their_changes_from_the_clean_stack": {"W43": 0.23, "W46": 0.26, "W31": 0.26, "W42": 0.18, "W47": 0.15}, "spin_on_the_near_atoms_muB": 0.0, "shift_of_the_oxide's_bands_eV_by_distance_from_that_interface": {"4 Å": 0.01, "8 Å": 0.0, "11 Å": -0.01, "14 Å": -0.01, "17 Å": -0.01}}}, "run_times": ["survey of an interstitial's places with the learned potential PET-MAD (256 atoms): 121 s on 16 vCPUs (AMD EPYC).", "search of the defect's forms with the learned potential PET-MAD (256 atoms): 330 s on 16 vCPUs (AMD EPYC).", "relaxation with r²SCAN, 8 runs (255 to 256 atoms): 265 to 595 s each on 16 vCPUs (AMD EPYC, Intel Xeon).", "single point with r²SCAN, 4 runs (255 to 256 atoms): 250 to 1,176 s each on 32 vCPUs (AMD EPYC, Intel Xeon).", "relaxations with a learned potential, and not DFT (256 atoms): 8 s on one shared H100.", "single point with HSE06, 2 runs (255 to 256 atoms): 220 to 260 s each on one H200.", "single point with LAK, 2 runs (255 to 256 atoms): 1,233 to 3,018 s each on 32 vCPUs (AMD EPYC, Intel Xeon).", "single point with PBEsol, 2 runs (255 to 256 atoms): 559 to 717 s each on 32 vCPUs (AMD EPYC)."]}